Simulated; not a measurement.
{"formula": "AgCoO2", "space_group": "P6_3/mmc", "property": "point defect", "of": {"defect": "Ag vacancy"}, "method": {"name": "HSE06 supercell at one k-point, with the atoms held where r²SCAN left them after a search in PBEsol, and corrected for its size", "program": "VASP 6.6.1, with our DFT code for the band gap and the permittivities, and pydefect 0.10.1 for the correction"}, "notes": ["Charges from +1 to −1 were calculated, in a supercell of 96 atoms whose images lie 9.9 Å apart. There, at one mean-value k-point, away from Γ, VASP relaxed seven defect structures with PBEsol, and then, with r²SCAN, the best at each charge that the defect held. A relaxation stops, often at its first step in the second functional, once it is predicted to gain under 4 meV more in the first or 8 meV in the second, and that gain is counted. One that runs out of steps may have up to 50 meV left. The size correction (after Kumagai and Oba) uses a static permittivity of 11.3 to 13.0 by axis.", "The host's Co may turn high-spin beside a defect, which wasn't sought, so lower states may have been missed.", "HSE06 may make the gap of a non-magnetic compound of Co far too wide, as it does pyrite's by over 1 eV, so levels may lie nearer one edge or both than is given.", "The remaining notes are on the crystal's structure and ground state.", "r²SCAN puts Cu's and Ag's filled d levels too high, so such a compound's gap is typically 0.8 to 1.5 eV too narrow, and can close."], "caution": "Some of these results are doubtful; see the notes after them.", "structure": {"cell": {"a": 2.859, "c": 12.282}, "sites": [["Ag", "2c", "1/3", "2/3", 0.25], ["Co", "2a", 0, 0, 0], ["O", "4f", "1/3", "2/3", 0.0778]], "relaxed_in": "r²SCAN", "starting_structure": "a calculated one from the Materials Project"}, "values": {"host_band_gap_eV": 2.76, "stable_charges": [0, -1], "transition_levels": [{"charges": "0/-1", "above_valence_band_eV": 0.25, "below_conduction_band_eV": 2.51}]}, "ground_state": {"method": "r²SCAN", "program": "our DFT code", "energy_above_hull_meV_per_atom": 0, "magnetic_order": "none"}, "notes_on_the_results": {"notes": ["VASP then ran HSE06 on two of the defect's structures and on the perfect cell, with the atoms held. Those are the states that were stable in r²SCAN or might become so, and the hybrid hasn't tested any other charge. The valence-band top is the perfect cell's highest level, moved by r²SCAN's step from its k-point to the true top, and the gap of 2.8 eV is HSE06's by our DFT code.", "As the Fermi level rises through the gap, the defect's charge goes from 0 to −1. (0/−1) lies 0.25 eV above the valence-band top and 2.51 eV below the conduction-band bottom. No positive state was found to be stable in the gap.", "Counting from the valence-band top, the study from r²SCAN's energies, in the same gap, has (0/−1) at 1.32 eV.", "At a charge of −1, its 2 nearest O (at first 2.12 Å away) move by under 0.05 Å on average. At a charge of 0, with one unpaired electron and 73% of the atoms' spin on one O and two Co, its 2 nearest O (at first 2.12 Å away) move about 0.05 Å outwards.", "At a charge of 0, HSE06 leaves a force of 1.2 eV/Å, net of any in the perfect cell, on an atom, so that state might gain up to some tenths of an eV by relaxing."], "on_the_method": {"known_error": "This sort of defect wasn't checked systematically, but donors' levels deeper than 0.1 eV were 0.3 eV from measured ones on average, and anion vacancies' 0.5 eV."}}, "run_times": {"this_property": ["Our DFT code, r²SCAN single point (8 atoms, 128 k-points): 3 s on 4 vCPUs (AMD EPYC 9R45).", "Our DFT code, HSE06 single point with band energies (8 atoms, 300 k-points, bands at 4 k-points): 50 s on 16 vCPUs (Intel Xeon).", "Our DFT code, r²SCAN single point with band energies (8 atoms, 300 k-points, bands at 4 k-points): 6 s on 4 vCPUs (Intel Xeon).", "Our DFT code, r²SCAN DFPT Γ-point phonons, permittivity and Born charges with their ground state (8 atoms, 363 k-points, further k-points of its own for the field's response): 21 s on 16 vCPUs (AMD EPYC).", "pydefect, finite-size charge corrections, 10 runs: 2 to 4 s each on 4 vCPUs, summing to 25 s.", "Its runs, timed or not, include those on the perfect crystal, and the semilocal search for the defect's structures."]}}